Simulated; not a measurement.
{"material": "GaN with Zn on 16.7% of the cation sites and Zr on 16.7% of the cation sites, as a (0001) film at -2% biaxial strain", "wanted": "its permittivity, stiffness and piezoelectric constants", "series": ["GaN with 8 X on cation sites and 8 Zr on cation sites, in a cell of 48 formula units, as a film at -2% strain: the element X changes", "GaN with 8 Zn on cation sites and 8 X on cation sites, in a cell of 48 formula units, as a film at -2% strain: the element X changes", "GaN with n Zn on cation sites and n Zr on cation sites, in a cell of 48 formula units, as a film at -2% strain: the number n changes", "GaN with 8 Zn on cation sites and 8 Zr on cation sites, in a cell of 48 formula units, as a film: the strain changes"], "method": "Plane-wave PAW DFT in our DFT code, at 0 K, in a neutral periodic cell of 48 formula units, Ga32Zn8Zr8N48, with a smooth cutoff centred at 570 eV (510 in HSE06). Structures were searched with the learned potential PET-MAD, and relaxed on the forces of r²SCAN+rVV10. The cations are in one fixed quasi-random arrangement. The film is a bulk cell with no surfaces, whose plane is held at this strain from the same composition's stress-free wurtzite phase (positive is tensile). Its height is free. Values in r²SCAN, PBEsol and LDA are each relaxed again in that functional, on its own lattice. Gaps are between the last filled and the first empty level on four k-points that include Γ, after a search for lower electronic states, and HSE06's are on the r²SCAN+rVV10 structures. Optical permittivities and Born charges are by perturbation theory, on k-points that our DFT code refines. The ions' harmonic response, the stiffness and the Berry phases are by finite differences on a shifted 2×2×2 k-mesh.", "definitions": "Permittivities are relative and at fixed strain, stiffnesses are at fixed field, and piezoelectric constants are the proper ones. All are those of one domain, with no part from moving walls, hopping defects or a change of phase. Axis 3 is c, from a cation to the anion that it bonds along c, and the tensors are averaged about it. d33f = e33/C33 and e31f = e31 − e33·C13/C33 are a clamped film's, kt² = e33²/(e33² + ε₀·ε33·C33), and the sound speed is the longitudinal one at open circuit. Stiffnesses are the slopes of the stress in the strained state, and C13 is that of σ3. The effective polar frequency is that at which one vibration with all the Born charges' strength would give the ions' part of the permittivity. The shifts are means along axis 3, for a field or a strain along it, and linearity is tested only there. Coordinations are Hoppe's effective ones.", "known_errors": ["Mean errors of r²SCAN+rVV10 against measurements at room temperature, with marks that were set beforehand: undoped wurtzites' stiffness, 5% on 15 values (mark 10%); undoped wurtzites' piezoelectric constants, 17% on 6 values (mark 20%); undoped wurtzites' static permittivity, 8% on 5 values (mark 15%); d33 in wurtzite alloys other than AlScN, 57% on 4 values (mark 30%), which misses; their gain in d33, 37% on 6 changes with doping (mark 50%); wurtzites' optical permittivity, 12% on 11 values (mark 10%) and 37% on 5 changes with doping (mark 50%), which misses.", "For GaN alone, the sizes were off by these amounts: static permittivity +0 to +1% (2 values); stiffness −2 to +5% (5 values); optical permittivity +1% (1 value).", "Most alloys' measured values are films' or resonators', and laboratories differ by up to about half, so that error may not all be the method's. Strained films, GaN's piezoelectric constants and hosts other than AlN, GaN and ZnO weren't checked against measurements.", "Against denser k-meshes, in three alloys, the semilocal permittivities, stiffnesses and e33 moved by 0.2% at most, and the shears' e by under 2%.", "In 8 polar cells VASP, along our DFT code's patterns of shifts, differed on average by 12.6% in the ions' part of ε33, 1.2% in e33 and 0.3% in C33.", "In 12 nitride alloys, the standard deviation between two or three quasi-random arrangements was 0 to 8% in e33, 1 to 12% in d33f and 0 to 5% in ε33."], "phases": {"wurtzite": {"static_permittivity_33": {"r²SCAN+rVV10": 13.44, "r²SCAN": 13.44, "PBEsol": 14.21, "LDA": 14.04}, "static_permittivity_11": {"r²SCAN+rVV10": 10.98, "r²SCAN": 11.01, "PBEsol": 11.67, "LDA": 11.36}, "optical_permittivity_33": {"r²SCAN+rVV10": 6.3, "r²SCAN": 6.26, "PBEsol": 6.93, "LDA": 6.8}, "optical_permittivity_11": {"r²SCAN+rVV10": 6.05, "r²SCAN": 6.01, "PBEsol": 6.65, "LDA": 6.53}, "e33_C_per_m2": {"r²SCAN+rVV10": 1.22, "r²SCAN": 1.09, "PBEsol": 1.17, "LDA": 1.38}, "e31_C_per_m2": {"r²SCAN+rVV10": -0.67, "r²SCAN": -0.65, "PBEsol": -0.66, "LDA": -0.68}, "e15_C_per_m2": {"r²SCAN+rVV10": -0.42, "r²SCAN": -0.39, "PBEsol": -0.4, "LDA": -0.43}, "d33f_pm_per_V": {"r²SCAN+rVV10": 3.93, "r²SCAN": 3.52, "PBEsol": 3.99, "LDA": 4.45}, "e31f_C_per_m2": {"r²SCAN+rVV10": -1.15, "r²SCAN": -1.07, "PBEsol": -1.13, "LDA": -1.25}, "thickness_coupling_kt2_percent": {"r²SCAN+rVV10": 3.9, "r²SCAN": 3.1, "PBEsol": 3.6, "LDA": 4.7}, "C33_GPa": {"r²SCAN+rVV10": 310, "r²SCAN": 309, "PBEsol": 294, "LDA": 310}, "C11_GPa": {"r²SCAN+rVV10": 310, "r²SCAN": 309, "PBEsol": 294, "LDA": 311}, "C12_GPa": {"r²SCAN+rVV10": 156, "r²SCAN": 152, "PBEsol": 148, "LDA": 159}, "C13_GPa": {"r²SCAN+rVV10": 124, "r²SCAN": 120, "PBEsol": 119, "LDA": 129}, "C44_GPa": {"r²SCAN+rVV10": 67, "r²SCAN": 69, "PBEsol": 64, "LDA": 66}, "sound_speed_along_c_km_per_s": {"r²SCAN+rVV10": 7.27, "r²SCAN": 7.25, "PBEsol": 7.07, "LDA": 7.2}, "gap_eV": {"r²SCAN+rVV10": 1.76, "r²SCAN": 1.77, "PBEsol": 1.35, "LDA": 1.49, "HSE06": 2.61}, "lattice_constants_A": {"r²SCAN+rVV10": [3.201, 5.301], "r²SCAN": [3.208, 5.313], "PBEsol": [3.202, 5.307], "LDA": [3.173, 5.259]}, "what_explains_them_in_r²SCAN+rVV10": {"c_over_a": 1.656, "mean_u": 0.3747, "least_and_most_buckling_of_a_column_A": [0.53, 0.73], "volume_per_cation_site_A3": 23.53, "density_g_per_cm3": 6.112, "by_element": {"Ga": {"coordination": 4.0, "bond_A": 1.937, "bader_charge_e": 1.66, "born_charge_11_33_e": [2.7, 2.82], "shift_against_N_pm_per_MV_per_cm": 0.26, "shift_against_N_pm_per_percent_of_strain": 0.74}, "Zn": {"coordination": 3.9, "bond_A": 2.015, "bader_charge_e": 1.1, "born_charge_11_33_e": [1.86, 2.03], "shift_against_N_pm_per_MV_per_cm": 0.28, "shift_against_N_pm_per_percent_of_strain": 0.78}, "Zr": {"coordination": 3.9, "bond_A": 2.05, "bader_charge_e": 2.28, "born_charge_11_33_e": [3.98, 4.25], "shift_against_N_pm_per_MV_per_cm": 0.46, "shift_against_N_pm_per_percent_of_strain": 2.4}, "N": {"coordination": 3.9, "bond_A": 1.966, "bader_charge_e": -1.67, "born_charge_11_33_e": [-2.77, -2.93]}}, "mean_stress_in_the_plane_GPa": -7.0, "effective_polar_frequency_11_33_per_cm": [533, 467], "ions'_part_of_the_permittivity_33": {"linear": 7.15, "between fields of ±1 MV/cm": 7.15}, "with_the_ions_clamped": {"e33_C_per_m2": -1.03, "C33_GPa": 426}, "ions'_part_of_e33_C_per_m2": {"linear": 2.25, "between strains of ±0.5%": 2.25}}}}, "changes": {"from": "GaN with Zn on 16.7% of the cation sites and Zr on 16.7% of the cation sites, as a (0001) film at 0% biaxial strain", "the wurtzite phase's static permittivity along c": {"r²SCAN+rVV10": -1.5, "r²SCAN": -1.51, "PBEsol": -1.85, "LDA": -1.74, "methods_agree_on_the_sign": "yes"}, "the wurtzite phase's e33, in C/m²": {"r²SCAN+rVV10": -0.56, "r²SCAN": -0.57, "PBEsol": -0.65, "LDA": -0.58, "methods_agree_on_the_sign": "yes"}, "the wurtzite phase's d33 with its plane clamped, in pm/V": {"r²SCAN+rVV10": -2.69, "r²SCAN": -2.72, "PBEsol": -3.25, "LDA": -2.82, "methods_agree_on_the_sign": "yes"}, "the wurtzite phase's thickness coupling kt², in %": {"r²SCAN+rVV10": -4.3, "r²SCAN": -4.2, "PBEsol": -4.9, "LDA": -4.5, "methods_agree_on_the_sign": "yes"}, "the wurtzite phase's C33, in GPa": {"r²SCAN+rVV10": 41, "r²SCAN": 42, "PBEsol": 43, "LDA": 41, "methods_agree_on_the_sign": "yes"}}, "r²SCAN+rVV10_structure_of_the_wurtzite_phase": {"cell_A": [[9.604, 0.0, 0.0], [0.0, 11.09, 0.0], [0.0, 0.0, 10.603]], "fractional_positions": {"Ga": "0.9922 0.0072 0.9971; 0.1669 0.2420 0.0002; 0.0037 0.1633 0.2486; 0.9954 0.0058 0.5007; 0.1645 0.2454 0.5028; 0.0003 0.1683 0.7486; 0.1685 0.4098 0.7484; 0.9988 0.6733 0.2595; 0.1643 0.9289 0.2494; 0.9998 0.4978 0.5123; 0.9902 0.6669 0.7469; 0.1665 0.9329 0.7505; 0.3290 0.1658 0.2543; 0.5019 0.4056 0.2509; 0.5038 0.2422 0.5034; 0.3370 0.4940 0.9981; 0.5052 0.7555 0.9877; 0.5000 0.9272 0.2529; 0.5101 0.7586 0.5084; 0.4970 0.9178 0.7490; 0.8302 0.2402 0.9926; 0.6672 0.1576 0.2540; 0.6671 0.9979 0.5007; 0.8334 0.2447 0.5058; 0.6658 0.1618 0.7420; 0.8266 0.4124 0.7460; 0.6607 0.5012 0.9898; 0.8347 0.9240 0.2518; 0.6712 0.4997 0.5109; 0.8328 0.7554 0.5060; 0.6659 0.6680 0.7511; 0.8329 0.9202 0.7520", "Zn": "0.1684 0.4085 0.2544; 0.3387 0.0005 0.0009; 0.3381 0.0066 0.5001; 0.3335 0.1629 0.7429; 0.5009 0.4123 0.7480; 0.3380 0.6665 0.7575; 0.6672 0.9919 0.9978; 0.8260 0.7591 0.9983", "Zr": "0.9984 0.4946 0.9950; 0.1579 0.7628 0.9827; 0.1724 0.7620 0.5151; 0.5005 0.2408 0.9942; 0.3311 0.6676 0.2339; 0.3383 0.4929 0.5029; 0.8368 0.4082 0.2561; 0.6704 0.6712 0.2476", "N": "0.9977 0.0024 0.1841; 0.1644 0.2441 0.1839; 0.9973 0.1688 0.4335; 0.1574 0.4149 0.4437; 0.9967 0.0043 0.6835; 0.1590 0.2506 0.6835; 0.9990 0.1717 0.9341; 0.1753 0.4100 0.9347; 0.9998 0.5102 0.1917; 0.1536 0.7597 0.1861; 0.9994 0.6651 0.4452; 0.1560 0.9238 0.4317; 0.9977 0.4986 0.6964; 0.1581 0.7566 0.7098; 0.9895 0.6624 0.9291; 0.1593 0.9353 0.9322; 0.3330 0.0012 0.1945; 0.5028 0.2428 0.1947; 0.3327 0.1778 0.4351; 0.5184 0.4109 0.4336; 0.3331 0.9913 0.6842; 0.5067 0.2459 0.6822; 0.3253 0.1674 0.9345; 0.4994 0.4189 0.9400; 0.3415 0.4898 0.1870; 0.5025 0.7620 0.1790; 0.3431 0.6717 0.4330; 0.5076 0.9140 0.4342; 0.3255 0.4993 0.6906; 0.5047 0.7503 0.6873; 0.3356 0.6629 0.9592; 0.4985 0.9125 0.9296; 0.6680 0.9983 0.1914; 0.8328 0.2392 0.1806; 0.6712 0.1641 0.4373; 0.8356 0.4154 0.4504; 0.6675 0.9967 0.6831; 0.8333 0.2484 0.6869; 0.6745 0.1615 0.9246; 0.8213 0.4087 0.9348; 0.6646 0.4941 0.1814; 0.8426 0.7577 0.1936; 0.6711 0.6652 0.4435; 0.8350 0.9171 0.4377; 0.6715 0.5046 0.6894; 0.8311 0.7532 0.6875; 0.6640 0.6638 0.9370; 0.8411 0.9204 0.9312"}}, "run_times": ["one phase's search with PET-MAD, and its r²SCAN+rVV10 relaxations in our DFT code (96 atoms): 166 s on 4 vCPUs (AMD EPYC).", "one phase's search with PET-MAD, and its r²SCAN+rVV10 relaxations in our DFT code (96 atoms): 148 s on 8 vCPUs (AMD EPYC).", "one phase's r²SCAN+rVV10 relaxations in our DFT code as a clamped film, with starts and steps from PET-MAD (96 atoms): 537 s on 8 vCPUs (Intel Xeon).", "r²SCAN+rVV10 relaxations and responses to fields and strains, for 1 phase, in our DFT code (96 atoms): 2,994 s on 16 vCPUs (Intel Xeon).", "the phases relaxed again in r²SCAN, in our DFT code, with steps from PET-MAD (96 atoms): 110 s on 8 vCPUs (AMD EPYC).", "r²SCAN relaxations and responses to fields and strains, for 1 phase, in our DFT code (96 atoms): 3,847 s on 16 vCPUs (Intel Xeon).", "the phases relaxed again in PBEsol, in our DFT code, with steps from PET-MAD (96 atoms): 118 s on 8 vCPUs (AMD EPYC).", "PBEsol relaxations and responses to fields and strains, for 1 phase, in our DFT code (96 atoms): 1,725 s on 16 vCPUs (Intel Xeon).", "the phases relaxed again in LDA, in our DFT code, with steps from PET-MAD (96 atoms): 112 s on 8 vCPUs (AMD EPYC).", "LDA relaxations and responses to fields and strains, for 1 phase, in our DFT code (96 atoms): 2,308 s on 16 vCPUs (Intel Xeon).", "HSE06 single points in our DFT code, with a search for lower electronic states (96 atoms): 12 s on one H100."]}